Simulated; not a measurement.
{"formula": "CaCrZr2N4", "space_group": "Cmcm", "property": "Bader charges", "method": {"name": "r²SCAN, with Bader's analysis of the density", "program": "our DFT code", "known_error": "In our tests on over 100 crystals, our DFT code's and VASP's mean charges of an element differed by 0.01 e in the median, and by about 0.3 e at most, in perchlorates, where our DFT code's match a calculation with all the electrons."}, "notes": ["Sites are numbered by element in the order of the structure's list, and are given only where an element's atoms differ by 0.05 e or more.", "A Bader charge is not an oxidation state: in a salt it's usually smaller, and in an alloy it also counts how the atoms share the space.", "Our own script averages the atoms' charges, and gives any maximum of the density on a bond between two like atoms of a non-metal or metalloid to those atoms.", "Electrons between the atoms, as in an electride, count as an atom's unless the density has a maximum there.", "The remaining notes are on the crystal's structure and ground state.", "r²SCAN can give a metal moments that are too large, or that the real one lacks, and can choose the wrong order."], "caution": "The crystal's structure or ground state is in some doubt; see the notes after the results.", "structure": {"cell": {"a": 3.234, "b": 11.148, "c": 11.208}, "sites": [["Ca", "4c", 0, 0.101, 0.25], ["Cr", "4c", 0, 0.8338, 0.25], ["Zr", "8f", 0, 0.3696, 0.0428], ["N", "4a", 0, 0, 0], ["N", "4c", 0, 0.4264, 0.25], ["N", "8f", 0, 0.2656, 0.616]], "relaxed_in": "r²SCAN", "starting_structure": "a calculated one from the Alexandria database"}, "values": {"mean_charges_e": {"Ca": 1.49, "Cr": 1.36, "Zr": 2.12, "N": -1.77}, "charges_of_unlike_sites_e": {"N1": -1.86, "N2": -1.7, "N3": -1.76}, "mean_basin_volumes_Å3": {"Ca": 12.3, "Cr": 8.8, "Zr": 11.5, "N": 14.2}}, "ground_state": {"method": "r²SCAN", "program": "our DFT code", "energy_above_hull_meV_per_atom": 139, "magnetic_order": "antiferromagnetic"}, "notes_on_the_results": {"notes": ["The remaining notes are on the crystal's structure and ground state.", "Without a U, r²SCAN may turn an insulating nitride with moments into a metal: in our tests HSE06 opened a gap of over 0.3 eV in 12 of 40 such metals."]}, "run_times": {"this_property": ["Our DFT code, r²SCAN single point with Bader charges (16 atoms, 576 k-points, spin-polarised): 81 s on 16 vCPUs (AMD EPYC)."]}}